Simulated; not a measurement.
{"formula": "NiNb2O6", "space_group": "P-1", "property": "electric field gradients and quadrupole couplings", "method": {"name": "r²SCAN+U (U = 2.4 eV on Ni)", "program": "our DFT code", "known_error": "In our tests on 74 crystals, none a known magnet or with a U, 83 quadrupole couplings lay typically 10% from the measured ones, but small ones can be far off, and in four salts with nearly degenerate d orbitals Fe's Mössbauer splittings were mostly 1.6 to 3 times too large."}, "notes": ["The gradients are for atoms at rest. Vzz is the tensor's principal value of largest size. A coupling is the size of eQVzz/h, for the isotope's tabulated quadrupole moment Q (Stone, IAEA, INDC(NDS)-0833, 2021). A site's number counts its element's sites in the structure's order.", "The gradients are those of the magnetic state, whose order, uneven filling of the orbitals or slight distortion can give a site a gradient or an asymmetry that the structure's symmetry forbids. Where it makes a site's atoms differ, the largest is given. An NQR line leaves out the hyperfine field of that order, which would split it.", "The remaining notes are on the crystal's structure and ground state.", "In our tests on oxides of divalent Mn or Ni, the gap in r²SCAN with a U was mostly too narrow, by up to 1.8 eV.", "r²SCAN+U can choose the wrong magnetic order, or give one to a crystal that really has none."], "caution": "Some of these results are doubtful; see the notes after them.", "structure": {"cell": {"a": 5.011, "b": 7.447, "c": 9.219, "alpha": 102.29, "beta": 90.07, "gamma": 94.51}, "sites": [["Ni", "1a", 0, 0, 0], ["Ni", "2i", 0.0031, 0.9918, 0.3335], ["Nb", "2i", 0.1037, 0.5779, 0.7624], ["Nb", "2i", 0.4564, 0.7209, 0.1078], ["Nb", "2i", 0.4573, 0.7195, 0.4691], ["O", "2i", 0.1029, 0.8245, 0.8014], ["O", "2i", 0.1668, 0.8577, 0.4836], ["O", "2i", 0.1666, 0.8581, 0.1427], ["O", "2i", 0.2387, 0.5374, 0.2567], ["O", "2i", 0.2863, 0.5221, 0.5793], ["O", "2i", 0.288, 0.5251, 0.9273], ["O", "2i", 0.3304, 0.1595, 0.9964], ["O", "2i", 0.3337, 0.1636, 0.3823], ["O", "2i", 0.3404, 0.2121, 0.7]], "relaxed_in": "r²SCAN+U (U = 2.4 eV on Ni)", "starting_structure": "a guess, made by putting other elements into another crystal's structure, and relaxing or resizing it with learned potentials"}, "values": {"sites": {"Ni1": {"Vzz_1e21_V_per_m2": -5.14, "asymmetry": 0.87, "isotope": "61Ni", "quadrupole_coupling_size_MHz": 20.1, "highest_NQR_line_MHz": 11.3}, "Ni2": {"Vzz_1e21_V_per_m2": -2.64, "asymmetry": 0.66, "isotope": "61Ni", "quadrupole_coupling_size_MHz": 10.4, "highest_NQR_line_MHz": 5.55}, "Nb1": {"Vzz_1e21_V_per_m2": -6.65, "asymmetry": 0.84, "Vzz_axis": "at 55° to its shortest bond (to O)", "isotope": "93Nb", "quadrupole_coupling_size_MHz": 51.5, "highest_NQR_line_MHz": 8.07}, "Nb2": {"Vzz_1e21_V_per_m2": -6.26, "asymmetry": 0.59, "Vzz_axis": "at 40° to its shortest bond (to O)", "isotope": "93Nb", "quadrupole_coupling_size_MHz": 48.5, "highest_NQR_line_MHz": 7.84}, "Nb3": {"Vzz_1e21_V_per_m2": -5.76, "asymmetry": 0.79, "Vzz_axis": "at 44° to its shortest bond (to O)", "isotope": "93Nb", "quadrupole_coupling_size_MHz": 44.5, "highest_NQR_line_MHz": 7.03}, "O1": {"Vzz_1e21_V_per_m2": -3.38, "asymmetry": 0.23, "isotope": "17O", "quadrupole_coupling_size_MHz": 2.09, "highest_NQR_line_MHz": 0.62}, "O2": {"Vzz_1e21_V_per_m2": -3.28, "asymmetry": 0.61, "isotope": "17O", "quadrupole_coupling_size_MHz": 2.03, "highest_NQR_line_MHz": 0.573}, "O3": {"Vzz_1e21_V_per_m2": -3.74, "asymmetry": 0.78, "isotope": "17O", "quadrupole_coupling_size_MHz": 2.31, "highest_NQR_line_MHz": 0.634}, "O4": {"Vzz_1e21_V_per_m2": -3.19, "asymmetry": 0.4, "isotope": "17O", "quadrupole_coupling_size_MHz": 1.98, "highest_NQR_line_MHz": 0.576}, "O5": {"Vzz_1e21_V_per_m2": -3.17, "asymmetry": 0.72, "isotope": "17O", "quadrupole_coupling_size_MHz": 1.96, "highest_NQR_line_MHz": 0.543}, "O6": {"Vzz_1e21_V_per_m2": -3.17, "asymmetry": 0.69, "isotope": "17O", "quadrupole_coupling_size_MHz": 1.96, "highest_NQR_line_MHz": 0.547}, "O7": {"Vzz_1e21_V_per_m2": 2.82, "asymmetry": 0.33, "isotope": "17O", "quadrupole_coupling_size_MHz": 1.75, "highest_NQR_line_MHz": 0.513}, "O8": {"Vzz_1e21_V_per_m2": 2.84, "asymmetry": 0.4, "isotope": "17O", "quadrupole_coupling_size_MHz": 1.76, "highest_NQR_line_MHz": 0.512}, "O9": {"Vzz_1e21_V_per_m2": -1.85, "asymmetry": 0.68, "isotope": "17O", "quadrupole_coupling_size_MHz": 1.15, "highest_NQR_line_MHz": 0.32}}}, "ground_state": {"method": "r²SCAN+U", "program": "our DFT code", "energy_above_hull_meV_per_atom": 79, "magnetic_order": "ferromagnetic", "kind_of_order_is_decided_in_this_method": false}, "notes_on_the_results": {"notes": ["By Löwdin's projections, Nb1's d orbitals hold 3.07 electrons, and dxy + dx²−y² − (dxz + dyz)/2 − dz² is −0.11, with z along the axis of Vzz; Nb2's d orbitals hold 3.10 electrons, and dxy + dx²−y² − (dxz + dyz)/2 − dz² is −0.15, with z along the axis of Vzz; Nb3's d orbitals hold 3.11 electrons, and dxy + dx²−y² − (dxz + dyz)/2 − dz² is −0.13, with z along the axis of Vzz. These counts move charge from anions to cations, so they compare only between sites with like neighbours, and to about 0.03 electron. A positive imbalance makes Vzz more positive, but uneven p orbitals, which aren't counted, often outweigh it.", "The gradient at Ni1 and Ni2 is less sure than the known error says. In our repeats of gradients over 0.3 × 10²¹ V/m² that passed our other checks, our DFT code's and VASP's sizes differed by over a quarter at 17 of 48 sites of Ni and 12 of 44 of Ir, against 4% of all others.", "Where the asymmetry is near 1, Vzz's sign and axis say little.", "The remaining notes are on the crystal's structure and ground state.", "The crystal lies 79 meV per atom above another structure of this formula, a measured one (COD 2002316) in space group Pbcn.", "The magnetic order is undecided, since the lowest states are too close to rank with confidence.", "The gap depends on the order: in r²SCAN+U and on the same k-points, another state, with opposed spins and no net moment, has a gap that is 0.07 eV wider."]}, "run_times": {"this_property": ["Our DFT code, r²SCAN+U single point with electric field gradients (27 atoms, 120 k-points, spin-polarised): 74 s on 16 vCPUs (AMD EPYC).", "Our DFT code, r²SCAN+U single point (27 atoms, 120 k-points, spin-polarised): 1.7 min on 16 vCPUs (AMD EPYC).", "Together these used 46 vCPU-minutes."]}}